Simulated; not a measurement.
{"formula": "YB2", "space_group": "P6/mmm", "property": "vacancy", "of": {"defect": "B vacancy", "charge": 0}, "method": {"name": "r²SCAN supercell, relaxed in a fixed cell", "program": "dft", "known_error": "In 25 pure metals the vacancy's energy was 0.3 eV from the measured one on average and up to 1.1 eV off; no alloy or metallic compound was checked, and of magnetic compounds only two oxides, whose O vacancies were 0.3 and 0.9 eV too high."}, "notes": ["It is in a supercell of 54 atoms that repeats every 9.6 Å.", "Its cell was run without spin, so no moment was looked for.", "In the compound the chemical potential of B is at most its element's, and wherever it is lower, the vacancy costs less by as much."], "structure": {"cell": {"a": 3.299, "c": 3.866}, "sites": [["Y", "1a", 0, 0, 0], ["B", "2d", "1/3", "2/3", 0.5]], "relaxed_in": "r²SCAN", "starting_structure": "a measured one from the Crystallography Open Database"}, "values": {"formation_energy_with_its_atom_put_in_its_element_eV": 2.41, "the_same_with_no_atom_moved_eV": 3.72, "element_as": "α-rhombohedral B (space group R-3m)", "change_of_net_moment_muB": null}, "ground_state": {"method": "r²SCAN", "program": "dft", "energy_above_hull_meV_per_atom": 0, "magnetic_order": "none"}, "notes_on_the_results": {"notes": ["Relaxing moves the nearest atoms: 3 B by 0.31 Å outwards on average.", "A learned potential (PET-OMat) gave DFT its first guess, and found no other low minimum by pushing the atoms around this vacancy. From the undistorted crystal, DFT reached the same energy."]}, "run_times": {"this_property": ["The learned potential PET-OMat, relaxations of a supercell with a vacancy (53 atoms, 1 defect position): 21 s on 16 vCPUs (Intel Xeon).", "r²SCAN relaxation in a fixed cell, 3 runs (3×3×3 k-mesh): from 57 s (54 atoms, 5 steps) to 1.8 min (53 atoms, 6 steps) on 16 vCPUs, summing to 4.0 min.", "r²SCAN single point, 3 runs: from 1 s (3 atoms, 486 k-points) to 27 s (53 atoms, 3×3×3 k-mesh) on 4 vCPUs (AMD EPYC), summing to 33 s.", "r²SCAN single point (53 atoms, 6×6×6 k-mesh): 58 s on 16 vCPUs (Intel Xeon).", "Together these used 87 vCPU-minutes.", "Its runs, timed or not, include those on the perfect crystal, but not any shared ones behind its element's energy."]}}